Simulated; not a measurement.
{"formula": "LiYF4", "space_group": "I4_1/a", "property": "sound speeds, the Debye temperature, and rough estimates of the thermal conductivity", "method": {"name": "Christoffel's equation for sound, starting from the crystal as relaxed in PBE+D3", "program": "dft", "run_in": "PBE+D3", "by_quantity": ["Debye temperature, longitudinal speed of sound, transverse speed of sound: PBE+D3, from the elastic constants"], "in_general": "The elastic constants, from strained cells in the ground state's own method, give the speeds and the Debye temperature. Cahill's model gives the conductivity of a glass, and Slack's formula a rough one for the crystal, with no scattering calculated and the anharmonicity guessed from Poisson's ratio. In our test on 51 measured crystals, with r²SCAN's elastic constants, Slack's was typically off by a factor of 2.6, either way. The ground state's own program gives the stresses. Our own scripts fit the elastic constants to them, and apply the published formulas."}, "values": {"longitudinal_sound_speed_of_a_polycrystal_in_km/s": 5.66, "shear_sound_speed_of_a_polycrystal_in_km/s": 2.89, "Debye_mean_of_the_sound_speeds_in_km/s": 3.21, "highest_sound_speed_in_any_direction_in_km/s": 6.33, "lowest_sound_speed_in_any_direction_in_km/s": 2.03, "acoustic_impedance_of_a_polycrystal_in_MRayl": 22.3, "Debye_temperature_from_the_elastic_constants_in_K": 417, "least_lattice_thermal_conductivity_at_300_K_by_Cahill's_model_in_W/(m_K)": 1.05, "lattice_thermal_conductivity_at_300_K_by_Slack's_formula_in_W/(m_K)": 2.5}, "structure": {"origin_choice": 2, "cell": {"a": 5.183, "c": 10.768}, "sites": [["Li", "4a", 0, 0.25, 0.125], ["Y", "4b", 0, 0.25, 0.625], ["F", "16f", 0.1647, 0.0304, 0.7941]], "relaxed_in": "PBE+D3", "starting_structure": "a measured one from the Crystallography Open Database"}, "notes_on_the_results": {"notes": ["Sound, from the elastic constants by the DFT code's PBE+D3: in a polycrystal 5.66 km/s lengthwise and 2.89 in shear, from a bulk modulus of 82.7 GPa, a shear modulus of 32.9 GPa and a density of 3.95 g/cm³. Its acoustic impedance is 22.3 MRayl.", "The three waves' speeds in km/s are 5.59, 3.10 and 2.38 along a; 6.33, 3.10 and 3.10 along c. Over all directions they range from 2.03 to 6.33.", "Debye temperature: 417 K, from a mean speed of 3.21 km/s, which is over the single crystal's directions and weights the slowest waves most.", "Cahill's model gives 1.05 W/(m K) at 300 K for the conductivity that its lattice would have as a glass, which is roughly the least that it could have.", "Slack's formula gives 2.5 W/(m K) at 300 K, for 12 atoms in the primitive cell and a Grüneisen parameter of 1.94, which is only guessed from Poisson's ratio, 0.32. No scattering of phonons was calculated."]}, "run_times": {"this_calculation": ["PBE+D3 relaxation in a fixed cell for the elastic constants, 3 runs (12 atoms, 128 k-points): from 8 s (2 steps) to 67 s (5 steps) on 4 vCPUs (Intel Xeon), summing to 2.4 min.", "PBE+D3 relaxation in a fixed cell for the elastic constants, 2 runs (12 atoms, 128 k-points): 22 s (6 steps) and 29 s (5 steps) on 16 vCPUs (Intel Xeon).", "Together these used 23 vCPU-minutes."]}}